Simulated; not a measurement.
{"formula": "Pd2BiSb", "space_group": "Pbcm", "property": "relaxed structure and formation energy", "method": {"name": "r²SCAN", "program": "dft", "known_error": "On compounds other than oxides and halides in our tests, it missed measured formation enthalpies by 0.06 eV per atom and volumes by 1.6% on average. Its competing phases and elements may have used any of our builds. Put on one zero, their energies agreed within 0.13 meV per atom in nine of ten, but about one magnetic run in fifty ended in another state."}, "notes": ["A learned potential took the relaxation's first steps, and DFT finished it. No distortion of lower symmetry was looked for, except any that an order of spins or orbitals brings, so the crystal may be unstable against one.", "The values with spin–orbit coupling rest on a further run, with no atom moved. All the others leave it out. In our tests on four compounds of Pb, formation energies lay 0.12 eV per atom below measured enthalpies on average without the coupling, and 0.03 below with it.", "The hull is built from a list of measured and predicted phases of these elements, in the same method. Most of those were relaxed by a learned potential and then loosely by DFT, which in a few left the potential's cell as it was.", "In our tests the cohesive energies of 22 transition metals missed by 0.4 eV per atom on average, and a compound carries its elements' errors in proportion.", "Without spin–orbit coupling, which lowers free atoms of Tl, Pb, Bi and Po, the cohesive energy is too high.", "The states at the Fermi level are averaged over about 0.1 eV.", "A label such as Pd1 counts that element's sites, in the structure's order.", "The formation energy is relative to fcc Pd (ferromagnetic in r²SCAN, unlike the real metal; the moments lower that metal by about 10 meV per Pd atom), rhombohedral Bi and rhombohedral Sb."], "structure": {"cell": {"a": 8.365, "b": 7.234, "c": 5.719}, "sites": [["Pd", "4c", 0.1089, 0.25, 0], ["Pd", "4c", 0.6426, 0.25, 0], ["Bi", "4d", 0.377, 0.0901, 0.25], ["Sb", "4d", 0.1253, 0.5755, 0.25]], "relaxed_in": "r²SCAN", "before_relaxation": {"source": "a calculated one from the Alexandria database", "space_group": "Pbcm", "cell": {"a": 8.413, "b": 7.321, "c": 5.762}, "sites": [["Pd", "4c", 0.1054, 0.25, 0], ["Pd", "4c", 0.6438, 0.25, 0], ["Bi", "4d", 0.3769, 0.09, 0.25], ["Sb", "4d", 0.1267, 0.5728, 0.25]]}}, "values": {"formation_energy_eV_per_atom": -0.369, "energy_above_hull_meV_per_atom": 0, "cohesive_energy_eV_per_atom": 3.63, "band_gap_eV": 0.0, "states_at_fermi_level_per_eV_per_atom": 0.43, "unenhanced_sommerfeld_coefficient_mJ_per_K2_per_mol_of_atoms": 1.01, "density_g_per_cm3": 10.43, "volume_Å3_per_atom": 21.63, "magnetic_order": "none", "formation_energy_with_spin_orbit_eV_per_atom": -0.341, "band_gap_with_spin_orbit_eV": 0.0, "states_at_fermi_level_with_spin_orbit_per_eV_per_atom": 0.41, "dimensions_of_bonding": 3, "is_polar": false, "nearest_neighbours_Å": {"Pd–Sb": 2.72, "Pd–Bi": 2.85}, "neighbours": {"Pd1": "4 Sb (2 at 2.73 and 2 at 2.76 Å), 2 Pd at 2.86 Å and 2 Bi at 2.90 Å", "Pd2": "2 Sb at 2.72 Å, 4 Bi (2 at 2.85 and 2 at 2.88 Å) and 2 Pd at 2.86 Å", "Bi": "6 Pd (2 at 2.85, 2 at 2.88 and 2 at 2.90 Å)", "Sb": "6 Pd (2 at 2.72, 2 at 2.73 and 2 at 2.76 Å) [distorted trigonal prism]"}, "shortest_distances_of_other_pairs_Å": {"Bi–Bi": 3.68, "Sb–Sb": 3.71, "Bi–Sb": 3.75}, "lowest_mixture_of_other_formulas": [{"formula": "Pd3Bi2Sb", "space_group": "Cmcm", "share_of_atoms": 0.5, "formation_energy_eV_per_atom": -0.345, "structure_is_from": "Alexandria"}, {"formula": "Pd3BiSb2", "space_group": "Cmcm", "share_of_atoms": 0.5, "formation_energy_eV_per_atom": -0.387, "structure_is_by_analogy": true}], "energy_above_that_mixture_meV_per_atom": -2}, "notes_on_the_results": {"notes": ["Another structure of this formula, one from the Materials Project in space group P-6m2, lies 13 meV per atom above the crystal.", "The relaxed crystal is itself among the listed phases, one from Alexandria.", "No lower state came from starting with parallel spins."]}, "run_times": {"relaxation_and_ground_state": ["The learned potential PET-MAD, first guess at the structure, which DFT may not use (16 atoms): 12 s on 4 vCPUs (Intel Xeon).", "r²SCAN single point, 2 runs (16 atoms): 15 s (120 k-points, light settings) and 26 s (24 k-points, spin-polarised) on 4 vCPUs (AMD EPYC).", "r²SCAN single point, 3 runs (16 atoms): from 11 s (120 k-points, spin-polarised, light settings) to 29 s (280 k-points) on 16 vCPUs, summing to 54 s.", "r²SCAN relaxation, 2 runs (16 atoms): 14 s (120 k-points, 5 steps) and 29 s (280 k-points, 4 steps) on 16 vCPUs (AMD EPYC).", "r²SCAN single point with band energies (16 atoms, 120 k-points, bands at 142 k-points): 35 s on 16 vCPUs (AMD EPYC).", "r²SCAN single point with density of states (16 atoms, 60 k-points, 480-point k-mesh for the density of states): 19 s on 16 vCPUs (AMD EPYC).", "r²SCAN+SOC single point with density of states (16 atoms, 60 k-points, 480-point k-mesh for the density of states): 67 s on 16 vCPUs (AMD EPYC).", "Together these used 62 vCPU-minutes."]}}